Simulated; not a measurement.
{"formula": "SrPdN", "space_group": "P4_2/mmc", "property": "plasma frequency and Fermi velocity", "method": {"name": "r²SCAN", "program": "The DFT code and BoltzTraP2 26.3.1", "known_error": "In our tests on 28 metals, its plasma frequencies missed the measured ones by 13% in the median and were mostly too high, most of all in the magnets Fe and FeSn, at 1.7 and 2.6 times the measured."}, "notes": ["BoltzTraP2 interpolated the bands from 1105 irreducible k-points. The sums over the Fermi surface are at 300 K, without spin–orbit coupling. The plasma frequency is Drude's, unscreened. All electrons are taken to have one mean free path λ, which isn't calculated. Correlations that make electrons heavier are left out."], "structure": {"cell": {"a": 3.87, "c": 7.501}, "sites": [["Sr", "2e", 0, 0, 0.25], ["Pd", "2b", 0.5, 0.5, 0], ["N", "2c", 0, 0.5, 0]], "relaxed_in": "r²SCAN", "starting_structure": "a calculated one from the Alexandria database"}, "values": {"plasma_frequency_eV": 4.17, "rms_fermi_velocity_1e5_m_per_s": 5.61, "resistivity_times_mean_free_path_1e-16_ohm_m2": 15.9, "lowest_plasma_frequency_eV": 0.57, "highest_plasma_frequency_eV": 5.09, "resistivity_times_mean_free_path_along_best_axis_1e-16_ohm_m2": 10.7, "resistivity_times_mean_free_path_along_worst_axis_1e-16_ohm_m2": 761}, "ground_state": {"method": "r²SCAN", "program": "dft", "energy_above_hull_meV_per_atom": 62, "magnetic_order": "none"}, "notes_on_the_results": {"notes": ["The plasma frequency is 5.09 eV in the ab plane and 0.57 along c, with a root mean square of 4.17. On their own k-mesh, these sums have 0.40 states per eV and atom at the Fermi level.", "The resistivity times λ is 10.7 × 10⁻¹⁶ Ω m² in the ab plane and 761 along c, with a harmonic mean of 15.9."]}, "run_times": {"this_property": ["r²SCAN single point with band energies, 2 runs (6 atoms, 384 k-points): 10 s (bands at 75 k-points) and 10 s (bands at 175 k-points) on 4 vCPUs (AMD EPYC).", "r²SCAN single point with band energies, 5 runs (6 atoms, 384 k-points): from 4 s (bands at 440 k-points) to 9 s (bands at 1,105 k-points) on 16 vCPUs (AMD EPYC), summing to 32 s.", "BoltzTraP2, band interpolation and Boltzmann transport, 4 runs (6 atoms, 5 bands): from 6 s (440 irreducible k-points) to 14 s (1,105 irreducible k-points) on 4 vCPUs (AMD EPYC), summing to 36 s.", "Together these used 12 vCPU-minutes."]}}